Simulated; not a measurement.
{"formula": "InN", "crystal": "InN", "space_group": "P6_3mc", "property": "how much a point defect lowers the lattice thermal conductivity", "of": {"defect": "Ge on In's site", "site": "2b (0.3333, 0.6667, -0.0022)", "charge": 1, "unpaired_electrons": 0, "guest's_distance_from_that_site_in_r²SCAN_Å": 0.01, "masses_amu": {"Ge": 72.6, "In": 114.8}, "1e20_per_cm3_as_percent_of_the_atoms": 0.16}, "series": ["Defects on In's site in InN, at a charge of +1, as scatterers of heat", "Ge on In's site in InN, at each charge, as a scatterer of heat", "Ge on In's site in different crystals, at a charge of +1, as a scatterer of heat"], "method": {"programs": "VASP 6.6.1 for the forces, phono3py 4.13 for three-phonon scattering and the Boltzmann equation, FourPhonon 1.3 for four-phonon scattering, and our own scripts for the sum over the three lowest branches, isotope scattering (by Tamura's formula), relaxations, force constants and T-matrix", "steps": ["The defect's spin and starting structure were taken from a separate search of ours in VASP, among several structures. By that search's energies in r²SCAN, set against HSE06's band edges, this is its stable charge for Fermi levels from 0 to 0.67 eV above the valence-band top, in a gap of 0.68 eV.", "It was relaxed in r²SCAN in supercells of 72 and 192 sites, and from r²SCAN's structure in HSE06 and in PBEsol in 72, each at that method's own lattice constants, in a uniform background charge. Since one k-point can distort a defect in the small supercell, r²SCAN relaxed it there with 3 symmetric ones, and the force that one alone then leaves was taken out of the other two methods' relaxations. Its distances and stretching constants are given for the large supercell in r²SCAN, and for the small one in the other two.", "In each of those, force constants were calculated for the guest and its first neighbours, and for any far-moved or spin-bearing atoms and their neighbours, by moves of ±0.02 Å, with symmetry used for equivalent atoms. In r²SCAN's small supercell that was done for the nearest 18 atoms, out to about the second neighbours, and every method takes the outer ones' part from there. HSE06 and PBEsol take the change from the small supercell to the large one from r²SCAN. Further out, to about 10 Å, the change in the force constants comes from the defect's strain and the pure crystal's third-order constants.", "Each phonon's rate of scattering is the T-matrix's, which holds to all orders for one defect in an endless crystal (after Mingo and others, 2010). It's averaged over the defect's orientations, multiplied by the concentration, and added to the phonon's other rates. A rate that is given for a frequency is a weighted mean over the phonons within about 12% of it, each scaled to it as the fourth power (or within about 20% and as the square, for the pure crystal's). So near a sharp resonance it can be far from the rate at that very frequency. Mass and bonds interfere, so their separate parts don't add up to the whole. A resonance here is a frequency at which one scattering channel's phase shift rises through an odd multiple of π/2, where that channel scatters as strongly as it can. It may be sharp or very broad, and is counted only if the shift goes on by at least 0.1π before it falls back. The shifts are found with the crystal's spectrum smoothed over about 0.2% of its highest frequency, so a resonance that needs a sharper feature of that spectrum, such as a flat band's edge, isn't counted. In 200 tests on coarser grids of frequencies and wavevectors, 96% gave the same result within 3%. In the others the lowest resonance moved by up to 60%, or was found on only one grid.", "The pure crystal was relaxed in each method, at 0 K and with no thermal expansion. HSE06's was relaxed in r²SCAN with the hybrid's change in the forces and stress added, as found in a supercell of 72 atoms.", "Its harmonic force constants come from moving each atom by ±0.02 Å, in r²SCAN in a supercell of 192 atoms. HSE06's and PBEsol's are those, plus the method's own difference from r²SCAN in 72 atoms. Each supercell has one k-point, away from Γ, and a cutoff of 420 eV. The dipoles' long-range part has VASP's Born charges in PBEsol, and the electronic permittivity in HSE06 from our DFT code. It's multiplied by 1.08 in HSE06 and 0.89 in PBEsol, as fitted to their distant force constants.", "Its third- and fourth-order constants were fitted to the forces in small, randomly shaken supercells, in r²SCAN and in PBEsol. HSE06 has no fit of its own. It takes r²SCAN's, with the third order multiplied by 1.02, the ratio of the two methods' cubic forces in one shaken supercell.", "The conductivity is the lattice's alone, with three-phonon, four-phonon and natural isotope scattering, and is a mean over directions unless one is named. Relaxation times were summed over a mesh of 10,625 wavevectors, except in the three lowest branches, which our own script summed over 6,000 distinct ones that crowd towards Γ. There the three- and four-phonon rates are interpolated, with the three-phonon ones near Γ calculated on meshes two and four times as fine. For longer waves than were calculated, both are taken to fall as the square of the frequency. What the full solution of the Boltzmann equation adds to the relaxation times' result was taken from a mesh of 2,025 wavevectors, and the tunnelling between branches was added."], "known_error": "This method missed our pass mark against measurements at 300 K. For 11 impurities that give few free carriers, r²SCAN's added thermal resistivity is typically off by a factor of 1.6, either way, where the mark was 1.5. The worst three are off by 2.5 to 3, and the conductivity itself typically by 22%. Of 21 pairs of their samples that differ clearly, 15 are in the right order. A twelfth impurity gave no result. It's much worse for dopants that give free carriers. For five in Si, 3C-SiC and GaN, the measured added resistivity is typically four times r²SCAN's, and can be far more, probably because the carriers' own scattering is left out. So these values aren't those of a crystal with that many free carriers. The change in the force constants is cut off beyond the nearest atoms, in every method alike. Against r²SCAN's own forces for a frozen sound wave, on ten dopants, that put the bonds' part of the scattering off by about 10% in the middle of the acoustic band, and by a typical factor of 1.5 (2.7 at worst) at the lowest frequencies tested, either way. Against published calculations of 12 defects, r²SCAN's added resistivity is within 40% for nine. For three shallow dopants it's about two to four times smaller than theirs, which we haven't explained."}, "results": {"r²SCAN": {"mean_conductivity_at_300_K_without_free_carriers_W_per_m_K": {"pure": 114, "1e17 per cm³": 114, "1e18 per cm³": 112, "1e19 per cm³": 100, "1e20 per cm³": 65.5, "1e21 per cm³": 27.1}, "defects_per_cm3_that_lower_it_by": {"a tenth": 8.1e+18, "half": 1.6e+20}, "with_1e20_defects_per_cm3": {"fall_at_300_K_percent": 42, "added_thermal_resistivity_at_300_K_m_K_per_kW": 6.5, "conductivity_at_300_K_with_part_of_the_scattering_W_per_m_K": {"the change of mass alone": 85.9, "the change of the bonds alone": 75.0}, "other_conductivities_W_per_m_K": {"across c, at 300 K": {"pure": 111, "with_defects": 64.0}, "along c, at 300 K": {"pure": 120, "with_defects": 68.3}, "at 200 K": {"pure": 196, "with_defects": 96.7}, "at 400 K": {"pure": 78.2, "with_defects": 49.8}, "at 600 K": {"pure": 46.4, "with_defects": 33.7}, "with boundaries that limit free paths to 20 nm, at 300 K": {"pure": 12.7, "with_defects": 10.1}, "with boundaries that limit free paths to 100 nm, at 300 K": {"pure": 35.3, "with_defects": 22.5}, "with boundaries that limit free paths to 1000 nm, at 300 K": {"pure": 80.0, "with_defects": 43.4}}, "below_which_half_of_the_heat_is_carried_by_relaxation_times_at_300_K": {"frequency_THz": {"pure": 2.7}, "free_path_nm": {"pure": 260}}, "mean_scattering_rates_of_phonons_at_300_K_per_ns": {"0.5 THz": {"by_the_defects": 0.012, "by_their_mass_alone": 0.0027, "by_their_bonds_alone": 0.0093, "in_the_pure_crystal": 1.4}, "1 THz": {"by_the_defects": 0.19, "by_their_mass_alone": 0.043, "by_their_bonds_alone": 0.14, "in_the_pure_crystal": 3.0}, "1.5 THz": {"by_the_defects": 1.0, "by_their_mass_alone": 0.22, "by_their_bonds_alone": 0.76, "in_the_pure_crystal": 5.3}, "2 THz": {"by_the_defects": 3.5, "by_their_mass_alone": 0.75, "by_their_bonds_alone": 2.7, "in_the_pure_crystal": 11}, "3 THz": {"by_the_defects": 30, "by_their_mass_alone": 8.3, "by_their_bonds_alone": 25, "in_the_pure_crystal": 38}, "4 THz": {"by_the_defects": 54, "by_their_mass_alone": 19, "by_their_bonds_alone": 37, "in_the_pure_crystal": 25}}}, "lowest_resonance": "none up to 5.7 THz, below which over 90% of the pure crystal's heat is carried", "the_guest's_neighbours": [{"to": "4 N", "distance_Å": 1.92, "stretching_constant_eV_per_Å2": 9.0}], "In's_neighbours_in_the_pure_crystal": [{"to": "3 N", "distance_Å": 2.16, "stretching_constant_eV_per_Å2": 7.0}, {"to": "1 N", "distance_Å": 2.17, "stretching_constant_eV_per_Å2": 6.5}], "principal_stiffnesses_against_moving_that_atom_alone_eV_per_Å2": {"Ge": [22.0, 22.1, 22.1], "In in the pure crystal": [13.9, 14.7, 14.7]}}, "HSE06": {"mean_conductivity_at_300_K_without_free_carriers_W_per_m_K": {"pure": 128, "1e17 per cm³": 128, "1e18 per cm³": 126, "1e19 per cm³": 112, "1e20 per cm³": 72.9, "1e21 per cm³": 31.2}, "defects_per_cm3_that_lower_it_by": {"a tenth": 7.3e+18, "half": 1.6e+20}, "with_1e20_defects_per_cm3": {"fall_at_300_K_percent": 43, "added_thermal_resistivity_at_300_K_m_K_per_kW": 5.9, "conductivity_at_300_K_with_part_of_the_scattering_W_per_m_K": {"the change of mass alone": 94.4, "the change of the bonds alone": 84.1}, "other_conductivities_W_per_m_K": {"across c, at 300 K": {"pure": 126, "with_defects": 71.8}, "along c, at 300 K": {"pure": 132, "with_defects": 74.9}, "at 200 K": {"pure": 221, "with_defects": 109}, "at 400 K": {"pure": 87.6, "with_defects": 55.3}, "at 600 K": {"pure": 52.0, "with_defects": 37.5}, "with boundaries that limit free paths to 20 nm, at 300 K": {"pure": 13.3, "with_defects": 10.5}, "with boundaries that limit free paths to 100 nm, at 300 K": {"pure": 37.6, "with_defects": 23.7}, "with boundaries that limit free paths to 1000 nm, at 300 K": {"pure": 87.7, "with_defects": 46.6}}, "below_which_half_of_the_heat_is_carried_by_relaxation_times_at_300_K": {"frequency_THz": {"pure": 2.8}, "free_path_nm": {"pure": 280}}, "mean_scattering_rates_of_phonons_at_300_K_per_ns": {"0.5 THz": {"by_the_defects": 0.0094, "by_their_mass_alone": 0.0024, "by_their_bonds_alone": 0.007, "in_the_pure_crystal": 1.1}, "1 THz": {"by_the_defects": 0.15, "by_their_mass_alone": 0.038, "by_their_bonds_alone": 0.11, "in_the_pure_crystal": 2.6}, "1.5 THz": {"by_the_defects": 0.8, "by_their_mass_alone": 0.2, "by_their_bonds_alone": 0.58, "in_the_pure_crystal": 4.8}, "2 THz": {"by_the_defects": 2.7, "by_their_mass_alone": 0.65, "by_their_bonds_alone": 2.0, "in_the_pure_crystal": 9.6}, "3 THz": {"by_the_defects": 25, "by_their_mass_alone": 7.4, "by_their_bonds_alone": 21, "in_the_pure_crystal": 38}, "4 THz": {"by_the_defects": 50, "by_their_mass_alone": 18, "by_their_bonds_alone": 35, "in_the_pure_crystal": 25}}}, "lowest_resonance": "none up to 5.9 THz, below which over 90% of the pure crystal's heat is carried", "the_guest's_neighbours": [{"to": "1 N", "distance_Å": 1.92, "stretching_constant_eV_per_Å2": 9.2}, {"to": "3 N", "distance_Å": 1.93, "stretching_constant_eV_per_Å2": 8.4}], "In's_neighbours_in_the_pure_crystal": [{"to": "4 N", "distance_Å": 2.16, "stretching_constant_eV_per_Å2": 6.9}], "principal_stiffnesses_against_moving_that_atom_alone_eV_per_Å2": {"Ge": [22.4, 22.6, 22.6], "In in the pure crystal": [14.2, 15.1, 15.1]}}, "PBEsol": {"mean_conductivity_at_300_K_without_free_carriers_W_per_m_K": {"pure": 109, "1e17 per cm³": 108, "1e18 per cm³": 107, "1e19 per cm³": 96.6, "1e20 per cm³": 64.0, "1e21 per cm³": 26.8}, "defects_per_cm3_that_lower_it_by": {"a tenth": 8.7e+18, "half": 1.7e+20}, "with_1e20_defects_per_cm3": {"fall_at_300_K_percent": 41, "added_thermal_resistivity_at_300_K_m_K_per_kW": 6.4, "conductivity_at_300_K_with_part_of_the_scattering_W_per_m_K": {"the change of mass alone": 82.9, "the change of the bonds alone": 73.5}, "other_conductivities_W_per_m_K": {"across c, at 300 K": {"pure": 106, "with_defects": 62.6}, "along c, at 300 K": {"pure": 115, "with_defects": 66.7}, "at 200 K": {"pure": 188, "with_defects": 95.4}, "at 400 K": {"pure": 74.4, "with_defects": 48.4}, "at 600 K": {"pure": 43.9, "with_defects": 32.5}, "with boundaries that limit free paths to 20 nm, at 300 K": {"pure": 12.3, "with_defects": 9.79}, "with boundaries that limit free paths to 100 nm, at 300 K": {"pure": 33.9, "with_defects": 22.0}, "with boundaries that limit free paths to 1000 nm, at 300 K": {"pure": 76.4, "with_defects": 42.6}}, "below_which_half_of_the_heat_is_carried_by_relaxation_times_at_300_K": {"frequency_THz": {"pure": 2.6}, "free_path_nm": {"pure": 280}}, "mean_scattering_rates_of_phonons_at_300_K_per_ns": {"0.5 THz": {"by_the_defects": 0.012, "by_their_mass_alone": 0.0029, "by_their_bonds_alone": 0.009, "in_the_pure_crystal": 1.4}, "1 THz": {"by_the_defects": 0.19, "by_their_mass_alone": 0.046, "by_their_bonds_alone": 0.14, "in_the_pure_crystal": 3.1}, "1.5 THz": {"by_the_defects": 1.0, "by_their_mass_alone": 0.24, "by_their_bonds_alone": 0.75, "in_the_pure_crystal": 5.5}, "2 THz": {"by_the_defects": 3.6, "by_their_mass_alone": 0.82, "by_their_bonds_alone": 2.8, "in_the_pure_crystal": 11}, "3 THz": {"by_the_defects": 29, "by_their_mass_alone": 8.5, "by_their_bonds_alone": 24, "in_the_pure_crystal": 37}, "4 THz": {"by_the_defects": 54, "by_their_mass_alone": 19, "by_their_bonds_alone": 32, "in_the_pure_crystal": 23}}}, "lowest_resonance": "none up to 5.5 THz, below which over 90% of the pure crystal's heat is carried", "the_guest's_neighbours": [{"to": "1 N", "distance_Å": 1.93, "stretching_constant_eV_per_Å2": 8.8}, {"to": "3 N", "distance_Å": 1.94, "stretching_constant_eV_per_Å2": 8.2}], "In's_neighbours_in_the_pure_crystal": [{"to": "4 N", "distance_Å": 2.16, "stretching_constant_eV_per_Å2": 6.8}], "principal_stiffnesses_against_moving_that_atom_alone_eV_per_Å2": {"Ge": [20.7, 21.0, 21.0], "In in the pure crystal": [13.5, 14.2, 14.2]}}}, "agreement": "At 300 K, 1e20 of these defects per cm³ lower the mean conductivity by 42% in r²SCAN, 43% in HSE06 and 41% in PBEsol. So the methods agree closely on the added resistivity, whose largest value is 1.10 times the smallest. Beside that of the In that it replaces, the guest's mean stiffness is 53% higher in r²SCAN, 52% higher in HSE06 and 50% higher in PBEsol. In r²SCAN and PBEsol the change of the bonds alone scatters more than that of mass; in HSE06 the changes of mass and of the bonds scatter about equally. None of them has a resonance in the range that was searched.", "structure": {"host": {"cell_in_Å": {"r²SCAN": {"a": 3.552, "c": 5.729}, "HSE06": {"a": 3.541, "c": 5.712}, "PBEsol": {"a": 3.538, "c": 5.716}}, "sites_in_r²SCAN": [["In", "2b", 0.3333, 0.6667, -0.0022], ["N", "2b", 0.3333, 0.6667, 0.3772]], "starting_structure": "a measured one from the Crystallography Open Database"}, "the_guest's_place_in_r²SCAN_as_fractions_of_the_cell": [0.334, 0.667, 0.999], "nearby_atoms_in_r²SCAN_in_Å_from_the_guest_with_x_along_a_and_y_in_the_plane_of_a_and_b": [["Ge", 0.0, 0.0, 0.0], ["N", 0.0, 0.0, 1.92], ["N", 1.58, -0.91, -0.62], ["N", 0.0, 1.82, -0.62], ["N", -1.58, -0.91, -0.62], ["In", 1.77, -1.02, 2.81], ["In", 0.0, 2.04, 2.81], ["In", -1.77, -1.02, 2.81], ["In", 0.0, 2.01, -2.86], ["In", 1.74, -1.01, -2.86], ["In", -1.75, -1.01, -2.86], ["In", -1.77, 3.04, 0.0], ["In", 1.74, -3.06, 0.0], ["In", 3.52, 0.02, 0.0], ["In", 1.78, 3.04, 0.0], ["In", -3.52, 0.02, 0.0], ["In", -1.74, -3.06, 0.0], ["N", 0.0, 0.0, -3.59]]}, "notes": {"on all the methods": ["These values are for this defect alone, spread at random, with no clusters or precipitates. The higher concentrations may be far more than the crystal can dissolve.", "A charged defect comes with free carriers or with other defects that balance its charge, and their own scattering is left out, as is any heat that carriers conduct. For a shallow dopant, the free carriers can scatter more than the dopant does.", "The charge's pull on the ions is included only within the supercell. In 16 tests in r²SCAN, carrying it on to 11 Å by Coulomb's law typically raised the added resistivity by about 10% (from −4 to +21%), so it's probably a little low here, unless other charges screen that pull. The rates at the lowest frequencies typically rose by half, and at most nearly threefold, while some others fell. In 56 more tests it moved the lowest resonance by over 10% in about a tenth, and at most by a factor of two.", "Spin–orbit coupling is left out.", "In r²SCAN, the added resistivity at 1e20 per cm³ changes by 1.8% without the finest mesh of wavevectors, by relaxation times, and by 0.43% if the second neighbours' own force constants come from the strain alone.", "The pure crystal's band gap closes, or nearly so, at Γ in PBEsol. The supercells' k-points avoid Γ, and have a gap.", "The pure crystal's own force constants and scattering rates were calculated once beforehand, in 780 core-hours, which the runs below leave out.", "VASP prints its BRMIX warning once in a charged cell's first, rough run, since that starts from neutral atoms' density. That one is harmless."]}, "run_times": ["r²SCAN relaxation in VASP, 2 runs (72 to 192 atoms): 1,205 to 3,904 s each on 32 vCPUs (AMD EPYC).", "r²SCAN relaxation in VASP (72 atoms): 148 s on 16 vCPUs (AMD EPYC).", "r²SCAN force constants in VASP, 3 runs (72 atoms): 834 to 2,138 s each on 16 vCPUs (AMD EPYC, Intel Xeon).", "the change in the force constants, and the supercell's stability, 4 runs: 1 to 3 s each on 4 vCPUs (AMD EPYC, Intel Xeon).", "r²SCAN force constants in VASP, 3 runs (192 atoms): 3,475 to 4,379 s each on 32 vCPUs (Intel Xeon).", "the T-matrix, and the Boltzmann equation in phono3py, 3 runs: 186 to 218 s each on 16 vCPUs (Intel Xeon).", "the scattering's phase shifts, for any resonances, 3 runs: 61 to 93 s each on 16 vCPUs (AMD EPYC).", "HSE06 relaxation in VASP (72 atoms): 834 s on 32 vCPUs (Intel Xeon).", "HSE06 force constants in VASP, 3 runs (72 atoms): 1,694 to 2,166 s each on 32 vCPUs (AMD EPYC, Intel Xeon).", "PBEsol relaxation in VASP (72 atoms): 234 s on 16 vCPUs (AMD EPYC).", "PBEsol force constants in VASP (72 atoms): 921 s on 16 vCPUs (AMD EPYC)."]}